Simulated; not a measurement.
{"material": "amorphous Al₀.₅Ba₀.₅O₀.₇₆N₀.₃₃ on GaN", "family": "amorphous insulators on GaN and silicon carbide", "design": {"channel": "GaN", "host": "Ba", "guest": "Al", "share": 0.5, "nitrogen": 0.3}, "what": "one periodic stack of amorphous Al₀.₅Ba₀.₅O₀.₇₆N₀.₃₃ and GaN(0001), with two interfaces", "formula": "Al28Ba28Ga120H18N140O49", "method": "Quenched from the melt with the learned potential PET-MAD, and partly relaxed in r²SCAN with the channel's inner planes held. The barriers use this stack's line-up, HSE06 edges for the channel, and dielectric-dependent PBE0 edges for the vibrating glass. The channel is two mirrored halves, whose backs are capped with hydrogen and face each other across a gap.", "check_against_measurements": {"summary": "Barriers for holes were compared with 18 photoemission values from three groups, mostly of simple oxides on GaN. A change of insulator within one group's values was 0.63 eV off, against 1.03 eV for predicting no change, but among the metal oxides alone it was hardly better than predicting no change. Barriers for electrons failed the same check (1.6 eV off, no better than no change), and oxynitrides, the interface's own dipole and the other properties are unchecked.", "properties": {"barrier for holes": {"bar": "missed, with an error in a change of 0.63 eV, where 0.5 was allowed and predicting no change gives 1.03", "least_change_taken_as_resolved": "0.65 eV"}}, "failed": {"barrier for electrons": "an error in a change of 1.63 eV, against a bar of 0.50 and 1.60 for predicting no change"}}, "known_limit": "Against 12 measured cases on GaN and SiC, ten of this method's conduction edges were within about 0.8 eV, as often high as low. MgO's was about 3 eV too low, and that of an oxide of Al and Ti 1.5 eV too high. So a change in the barrier for electrons between insulators was no better than predicting none.", "caveats": ["By our own rule, a cell is partly crystallised if its cations' strongest Bragg peak is over half a perfect crystal's. Glassy ones have 0.15 to 0.4 of it, and some lie between.", "The hybrid's gaps of these glasses can miss those of real films by about 2 eV either way. Silica's is 9.9 eV against a measured 8.9 (Afanas'ev and Stesmans, 2000), and MgO's barriers on GaN are 2.3 eV for holes and 0.1 for electrons, against a measured 1.2 and 2.8 (Supardan and colleagues, 2019)."], "against_photoemission": "This very pair wasn't compared. In the check's Al₂O₃ on GaN, the insulator's conduction edge over the channel's valence edge is 0.13 eV above the median of 3 series of measurements (whose values span 0.8 eV), and the barrier for holes is within 0.1 eV of the median of 2 series of measurements (whose values span 0.8 eV). In the check's Al₀.₆₄Ti₀.₃₆O₁.₆₈ on GaN, the insulator's conduction edge over the channel's valence edge is 1.55 eV above one group's measured value, and the barrier for holes is 0.66 eV above one group's measured value. Nitrogen moves the valence edge, and this design may miss by another amount.", "quench_ps": 13.8, "partly_crystallised": false, "strongest_bragg_peak_of_the_cations": 0.205, "barriers_ev": {"electrons": 1.104, "holes": -0.872}, "r2scan_gap_at_one_k_point_ev": 0.723, "largest_force_left_ev_angstrom": 0.063, "structure_from_learned_potential": {"lattice_angstrom": [[9.567, 5.524, 0.0], [-9.567, 5.524, 0.0], [0.0, 0.0, 51.707]], "sites_fractional": [["Ga", 0.0261, 0.5084, 0.5428], ["Ga", 0.1658, 0.8317, 0.5336], ["Ga", 0.9993, 0.995, 0.5409], ["Ga", 0.1686, 0.3236, 0.5437], ["Ga", 0.3215, 0.6552, 0.5477], ["Ga", 0.3295, 0.1618, 0.5427], ["Ga", 0.486, 0.5208, 0.545], ["Ga", 0.6681, 0.8329, 0.5425], ["Ga", 0.5102, 0.0173, 0.543], ["Ga", 0.6576, 0.3108, 0.5437], ["Ga", 0.8212, 0.6451, 0.546], ["Ga", 0.8355, 0.1662, 0.5403], ["N", 0.173, 0.6732, 0.5264], ["N", 0.3359, 0.0004, 0.5294], ["N", 0.1645, 0.1579, 0.529], ["N", 0.322, 0.4961, 0.5289], ["N", 0.4974, 0.8362, 0.5339], ["N", 0.498, 0.3399, 0.534], ["N", 0.6652, 0.6641, 0.5314], ["N", 0.8339, 0.9971, 0.5297], ["N", 0.6741, 0.1648, 0.5267], ["N", 0.8357, 0.4863, 0.5328], ["N", 0.9908, 0.8219, 0.5316], ["N", 0.0045, 0.3302, 0.5307], ["Ga", 0.1677, 0.6649, 0.4903], ["Ga", 0.3361, 0.0021, 0.4912], ["Ga", 0.1668, 0.167, 0.492], ["Ga", 0.3318, 0.4997, 0.4924], ["Ga", 0.4978, 0.8328, 0.4942], ["Ga", 0.5003, 0.3359, 0.4939], ["Ga", 0.666, 0.6655, 0.493], ["Ga", 0.8326, 0.9997, 0.4919], ["Ga", 0.6677, 0.1668, 0.4906], ["Ga", 0.8343, 0.4975, 0.4939], ["Ga", 0.9962, 0.8314, 0.4919], ["Ga", 0.0014, 0.3334, 0.4927], ["N", 0.0, 0.5, 0.48], ["N", 0.1667, 0.8333, 0.48], ["N", 0.0, 0.0, 0.48], ["N", 0.1667, 0.3333, 0.48], ["N", 0.3333, 0.6667, 0.48], ["N", 0.3333, 0.1667, 0.48], ["N", 0.5, 0.5, 0.48], ["N", 0.6667, 0.8333, 0.48], ["N", 0.5, 0.0, 0.48], ["N", 0.6667, 0.3333, 0.48], ["N", 0.8333, 0.6667, 0.48], ["N", 0.8333, 0.1667, 0.48], ["Ga", 0.0, 0.5, 0.4422], ["Ga", 0.1667, 0.8333, 0.4422], ["Ga", 0.0, 0.0, 0.4422], ["Ga", 0.1667, 0.3333, 0.4422], ["Ga", 0.3333, 0.6667, 0.4422], ["Ga", 0.3333, 0.1667, 0.4422], ["Ga", 0.5, 0.5, 0.4422], ["Ga", 0.6667, 0.8333, 0.4422], ["Ga", 0.5, 0.0, 0.4422], ["Ga", 0.6667, 0.3333, 0.4422], ["Ga", 0.8333, 0.6667, 0.4422], ["Ga", 0.8333, 0.1667, 0.4422], ["N", 0.1667, 0.6667, 0.4298], ["N", 0.3333, 1.0, 0.4298], ["N", 0.1667, 0.1667, 0.4298], ["N", 0.3333, 0.5, 0.4298], ["N", 0.5, 0.8333, 0.4298], ["N", 0.5, 0.3333, 0.4298], ["N", 0.6667, 0.6667, 0.4298], ["N", 0.8333, 1.0, 0.4298], ["N", 0.6667, 0.1667, 0.4298], ["N", 0.8333, 0.5, 0.4298], ["N", 0.0, 0.8333, 0.4298], ["N", 1.0, 0.3333, 0.4298], ["Ga", 0.1667, 0.6667, 0.3919], ["Ga", 0.3333, 1.0, 0.3919], ["Ga", 0.1667, 0.1667, 0.3919], ["Ga", 0.3333, 0.5, 0.3919], ["Ga", 0.5, 0.8333, 0.3919], ["Ga", 0.5, 0.3333, 0.3919], ["Ga", 0.6667, 0.6667, 0.3919], ["Ga", 0.8333, 1.0, 0.3919], ["Ga", 0.6667, 0.1667, 0.3919], ["Ga", 0.8333, 0.5, 0.3919], ["Ga", 0.0, 0.8333, 0.3919], ["Ga", 1.0, 0.3333, 0.3919], ["N", 0.0, 0.5, 0.3796], ["N", 0.1667, 0.8333, 0.3796], ["N", 0.0, 0.0, 0.3796], ["N", 0.1667, 0.3333, 0.3796], ["N", 0.3333, 0.6667, 0.3796], ["N", 0.3333, 0.1667, 0.3796], ["N", 0.5, 0.5, 0.3796], ["N", 0.6667, 0.8333, 0.3796], ["N", 0.5, 0.0, 0.3796], ["N", 0.6667, 0.3333, 0.3796], ["N", 0.8333, 0.6667, 0.3796], ["N", 0.8333, 0.1667, 0.3796], ["Ga", 0.0, 0.5, 0.3417], ["Ga", 0.1667, 0.8333, 0.3417], ["Ga", 0.0, 0.0, 0.3417], ["Ga", 0.1667, 0.3333, 0.3417], ["Ga", 0.3333, 0.6667, 0.3417], ["Ga", 0.3333, 0.1667, 0.3417], ["Ga", 0.5, 0.5, 0.3417], ["Ga", 0.6667, 0.8333, 0.3417], ["Ga", 0.5, 0.0, 0.3417], ["Ga", 0.6667, 0.3333, 0.3417], ["Ga", 0.8333, 0.6667, 0.3417], ["Ga", 0.8333, 0.1667, 0.3417], ["N", 0.1667, 0.6667, 0.3293], ["N", 0.3333, 1.0, 0.3293], ["N", 0.1667, 0.1667, 0.3293], ["N", 0.3333, 0.5, 0.3293], ["N", 0.5, 0.8333, 0.3293], ["N", 0.5, 0.3333, 0.3293], ["N", 0.6667, 0.6667, 0.3293], ["N", 0.8333, 1.0, 0.3293], ["N", 0.6667, 0.1667, 0.3293], ["N", 0.8333, 0.5, 0.3293], ["N", 0.0, 0.8333, 0.3293], ["N", 1.0, 0.3333, 0.3293], ["H", 0.3333, 1.0, 0.3096], ["H", 0.1667, 0.1667, 0.3096], ["H", 0.3333, 0.5, 0.3096], ["H", 0.5, 0.8333, 0.3096], ["H", 0.6667, 0.6667, 0.3096], ["H", 0.6667, 0.1667, 0.3096], ["H", 0.8333, 0.5, 0.3096], ["H", 0.0, 0.8333, 0.3096], ["H", 1.0, 0.3333, 0.3096], ["Ga", 0.0016, 0.4984, 0.9989], ["Ga", 0.1695, 0.8342, 0.9991], ["Ga", 0.9917, 0.9958, 0.9971], ["Ga", 0.1684, 0.3351, 0.9992], ["Ga", 0.3337, 0.6663, 0.0016], ["Ga", 0.3348, 0.1621, 0.9965], ["Ga", 0.4958, 0.4938, 1.0], ["Ga", 0.6648, 0.8377, 0.9999], ["Ga", 0.5028, 0.0034, 0.0051], ["Ga", 0.6652, 0.3357, 0.9993], ["Ga", 0.8355, 0.6671, 0.0087], ["Ga", 0.8354, 0.1691, 0.9993], ["N", 0.1656, 0.6665, 0.0118], ["N", 0.3306, 0.9993, 0.0134], ["N", 0.1643, 0.1628, 0.0093], ["N", 0.3324, 0.4994, 0.0131], ["N", 0.5002, 0.831, 0.0139], ["N", 0.4968, 0.3288, 0.0128], ["N", 0.6665, 0.6686, 0.0114], ["N", 0.831, 0.9986, 0.0125], ["N", 0.6718, 0.1736, 0.0129], ["N", 0.8356, 0.4994, 0.0125], ["N", 0.003, 0.8361, 0.0119], ["N", 0.0031, 0.335, 0.0127], ["Ga", 0.1663, 0.6667, 0.0499], ["Ga", 0.3323, 0.0009, 0.0505], ["Ga", 0.1672, 0.1665, 0.0487], ["Ga", 0.3326, 0.4991, 0.0504], ["Ga", 0.5001, 0.8323, 0.0512], ["Ga", 0.4989, 0.3316, 0.0499], ["Ga", 0.6637, 0.6669, 0.0508], ["Ga", 0.8335, 0.0003, 0.05], ["Ga", 0.6689, 0.1687, 0.0505], ["Ga", 0.8336, 0.4968, 0.051], ["Ga", 0.0036, 0.8372, 0.0507], ["Ga", 0.0009, 0.3333, 0.05], ["N", 0.0, 0.5, 0.0626], ["N", 0.1667, 0.8333, 0.0626], ["N", 0.0, 0.0, 0.0626], ["N", 0.1667, 0.3333, 0.0626], ["N", 0.3333, 0.6667, 0.0626], ["N", 0.3333, 0.1667, 0.0626], ["N", 0.5, 0.5, 0.0626], ["N", 0.6667, 0.8333, 0.0626], ["N", 0.5, 0.0, 0.0626], ["N", 0.6667, 0.3333, 0.0626], ["N", 0.8333, 0.6667, 0.0626], ["N", 0.8333, 0.1667, 0.0626], ["Ga", 0.0, 0.5, 0.1005], ["Ga", 0.1667, 0.8333, 0.1005], ["Ga", 0.0, 0.0, 0.1005], ["Ga", 0.1667, 0.3333, 0.1005], ["Ga", 0.3333, 0.6667, 0.1005], ["Ga", 0.3333, 0.1667, 0.1005], ["Ga", 0.5, 0.5, 0.1005], ["Ga", 0.6667, 0.8333, 0.1005], ["Ga", 0.5, 0.0, 0.1005], ["Ga", 0.6667, 0.3333, 0.1005], ["Ga", 0.8333, 0.6667, 0.1005], ["Ga", 0.8333, 0.1667, 0.1005], ["N", 0.1667, 0.6667, 0.1128], ["N", 0.3333, 1.0, 0.1128], ["N", 0.1667, 0.1667, 0.1128], ["N", 0.3333, 0.5, 0.1128], ["N", 0.5, 0.8333, 0.1128], ["N", 0.5, 0.3333, 0.1128], ["N", 0.6667, 0.6667, 0.1128], ["N", 0.8333, 1.0, 0.1128], ["N", 0.6667, 0.1667, 0.1128], ["N", 0.8333, 0.5, 0.1128], ["N", 0.0, 0.8333, 0.1128], ["N", 1.0, 0.3333, 0.1128], ["Ga", 0.1667, 0.6667, 0.1507], ["Ga", 0.3333, 1.0, 0.1507], ["Ga", 0.1667, 0.1667, 0.1507], ["Ga", 0.3333, 0.5, 0.1507], ["Ga", 0.5, 0.8333, 0.1507], ["Ga", 0.5, 0.3333, 0.1507], ["Ga", 0.6667, 0.6667, 0.1507], ["Ga", 0.8333, 1.0, 0.1507], ["Ga", 0.6667, 0.1667, 0.1507], ["Ga", 0.8333, 0.5, 0.1507], ["Ga", 0.0, 0.8333, 0.1507], ["Ga", 1.0, 0.3333, 0.1507], ["N", 0.0, 0.5, 0.1631], ["N", 0.1667, 0.8333, 0.1631], ["N", 0.0, 0.0, 0.1631], ["N", 0.1667, 0.3333, 0.1631], ["N", 0.3333, 0.6667, 0.1631], ["N", 0.3333, 0.1667, 0.1631], ["N", 0.5, 0.5, 0.1631], ["N", 0.6667, 0.8333, 0.1631], ["N", 0.5, 0.0, 0.1631], ["N", 0.6667, 0.3333, 0.1631], ["N", 0.8333, 0.6667, 0.1631], ["N", 0.8333, 0.1667, 0.1631], ["Ga", 0.0, 0.5, 0.2009], ["Ga", 0.1667, 0.8333, 0.2009], ["Ga", 0.0, 0.0, 0.2009], ["Ga", 0.1667, 0.3333, 0.2009], ["Ga", 0.3333, 0.6667, 0.2009], ["Ga", 0.3333, 0.1667, 0.2009], ["Ga", 0.5, 0.5, 0.2009], ["Ga", 0.6667, 0.8333, 0.2009], ["Ga", 0.5, 0.0, 0.2009], ["Ga", 0.6667, 0.3333, 0.2009], ["Ga", 0.8333, 0.6667, 0.2009], ["Ga", 0.8333, 0.1667, 0.2009], ["N", 0.1667, 0.6667, 0.2133], ["N", 0.3333, 1.0, 0.2133], ["N", 0.1667, 0.1667, 0.2133], ["N", 0.3333, 0.5, 0.2133], ["N", 0.5, 0.8333, 0.2133], ["N", 0.5, 0.3333, 0.2133], ["N", 0.6667, 0.6667, 0.2133], ["N", 0.8333, 1.0, 0.2133], ["N", 0.6667, 0.1667, 0.2133], ["N", 0.8333, 0.5, 0.2133], ["N", 0.0, 0.8333, 0.2133], ["N", 1.0, 0.3333, 0.2133], ["H", 0.3333, 1.0, 0.233], ["H", 0.1667, 0.1667, 0.233], ["H", 0.3333, 0.5, 0.233], ["H", 0.5, 0.8333, 0.233], ["H", 0.6667, 0.6667, 0.233], ["H", 0.6667, 0.1667, 0.233], ["H", 0.8333, 0.5, 0.233], ["H", 0.0, 0.8333, 0.233], ["H", 1.0, 0.3333, 0.233], ["O", 0.0476, 0.018, 0.8022], ["Ba", 0.9133, 0.5543, 0.6906], ["O", 0.322, 0.5813, 0.7327], ["N", 0.8213, 0.0183, 0.9139], ["N", 0.3822, 0.5532, 0.9166], ["Al", 0.4909, 0.4867, 0.9015], ["N", 0.4421, 0.4322, 0.8681], ["Al", 0.4852, 0.8411, 0.9516], ["N", 0.1961, 0.0855, 0.7573], ["O", 0.9382, 0.9506, 0.9626], ["Al", 0.2487, 0.982, 0.7352], ["O", 0.6521, 0.8552, 0.9615], ["O", 0.9982, 0.4816, 0.9635], ["N", 0.8106, 0.5103, 0.6431], ["Al", 0.4308, 0.9562, 0.8092], ["Al", 0.1563, 0.5635, 0.7225], ["Al", 0.173, 0.979, 0.788], ["N", 0.8567, 0.1707, 0.9637], ["O", 0.0856, 0.2766, 0.7715], ["Al", 0.9999, 0.7086, 0.7503], ["O", 0.9957, 0.329, 0.9174], ["N", 0.0948, 0.6097, 0.7528], ["Ba", 0.588, 0.5168, 0.6692], ["Ba", 0.1521, 0.6602, 0.928], ["Ba", 0.3296, 0.9322, 0.8786], ["N", 0.4291, 0.6068, 0.578], ["Al", 0.3523, 0.5149, 0.9505], ["Ba", 0.5663, 0.9507, 0.7522], ["Al", 0.4959, 0.3334, 0.9517], ["O", 0.3915, 0.3771, 0.8148], ["Ba", 0.3167, 0.9319, 0.6031], ["O", 0.1772, 0.3706, 0.9622], ["Ba", 0.6975, 0.4314, 0.8715], ["Ba", 0.7797, 0.1736, 0.8357], ["Al", 0.694, 0.3162, 0.648], ["O", 0.1644, 0.4596, 0.6225], ["O", 0.7099, 0.1812, 0.7277], ["N", 0.5614, 0.1601, 0.5725], ["Ba", 0.7401, 0.66, 0.9452], ["O", 0.7975, 0.5991, 0.5805], ["O", 0.2056, 0.6974, 0.6976], ["O", 0.6199, 0.6676, 0.717], ["O", 0.5856, 0.086, 0.7946], ["O", 0.8542, 0.0129, 0.6234], ["Ba", 0.9258, 0.4615, 0.6033], ["O", 0.0728, 0.7899, 0.7826], ["Ba", 0.3138, 0.1048, 0.6642], ["Ba", 0.3154, 0.5023, 0.7832], ["Al", 0.5887, 0.2162, 0.708], ["O", 0.1386, 0.6704, 0.8771], ["Ba", 0.6535, 0.9843, 0.6562], ["O", 0.3046, 0.5676, 0.8356], ["Ba", 0.508, 0.3612, 0.5972], ["O", 0.3074, 0.0162, 0.8109], ["Al", 0.8409, 0.2328, 0.7008], ["N", 0.1542, 0.5706, 0.5725], ["O", 0.4782, 0.9064, 0.8395], ["O", 0.4897, 0.8212, 0.6984], ["O", 0.817, 0.6283, 0.7468], ["O", 0.1857, 0.8476, 0.9636], ["O", 0.7184, 0.2155, 0.6224], ["N", 0.7065, 0.2409, 0.6789], ["Al", 0.8884, 0.183, 0.8951], ["Al", 0.4494, 0.5153, 0.8378], ["O", 0.6737, 0.6296, 0.9003], ["N", 0.4106, 0.9014, 0.9255], ["Al", 0.0421, 0.1023, 0.7725], ["O", 0.8256, 0.4176, 0.8289], ["N", 0.3509, 0.7696, 0.7966], ["O", 0.6627, 0.367, 0.9644], ["O", 0.3191, 0.9157, 0.7578], ["Al", 0.3553, 0.8692, 0.6932], ["Ba", 0.5104, 0.2842, 0.7893], ["Ba", 0.1971, 0.4636, 0.8804], ["O", 0.9955, 0.0068, 0.5778], ["Ba", 0.6653, 0.1872, 0.9316], ["O", 0.4959, 0.9841, 0.9702], ["N", 0.4841, 0.4828, 0.9644], ["O", 0.7118, 0.844, 0.5788], ["Ba", 0.902, 0.3388, 0.7613], ["N", 0.5798, 0.6977, 0.8255], ["Ba", 0.8384, 0.7494, 0.6188], ["Al", 0.439, 0.7398, 0.8253], ["O", 0.5794, 0.7073, 0.6288], ["Ba", 0.6199, 0.8166, 0.8863], ["Ba", 0.7873, 0.7739, 0.7954], ["Ba", 0.1398, 0.115, 0.9252], ["O", 0.8729, 0.0997, 0.6887], ["Al", 0.2353, 0.4809, 0.5908], ["N", 0.3918, 0.0407, 0.7093], ["Al", 0.6368, 0.5311, 0.7351], ["Ba", 0.0758, 0.6164, 0.8324], ["Ba", 0.8735, 0.908, 0.7184], ["O", 0.8132, 0.1373, 0.5774], ["O", 0.991, 0.2081, 0.867], ["O", 0.7467, 0.209, 0.8837], ["Ba", 0.3183, 0.6419, 0.6523], ["O", 0.5185, 0.2864, 0.6425], ["O", 0.3548, 0.9012, 0.6583], ["O", 0.3587, 0.6723, 0.965], ["Al", 0.8479, 0.0092, 0.5904], ["N", 0.0021, 0.3973, 0.7104], ["O", 0.0732, 0.8416, 0.7259], ["Ba", 0.1935, 0.1693, 0.8466], ["O", 0.5251, 0.3601, 0.918], ["N", 0.3605, 0.1515, 0.9598], ["O", 0.3778, 0.5184, 0.6854], ["Al", 0.4548, 0.6525, 0.7091], ["O", 0.5137, 0.4772, 0.7601], ["O", 0.8651, 0.9895, 0.7618], ["N", 0.1963, 0.3085, 0.5796], ["O", 0.2831, 0.1041, 0.5768], ["O", 0.2006, 0.0492, 0.8859], ["N", 0.585, 0.3806, 0.7134], ["Al", 0.3519, 0.9819, 0.9527], ["Al", 0.1604, 0.1396, 0.5916], ["Al", 0.554, 0.7608, 0.5981], ["O", 0.174, 0.1064, 0.6244], ["Al", 0.0023, 0.3326, 0.9515], ["O", 0.5452, 0.9245, 0.6025], ["Ba", 0.0397, 0.2234, 0.6469], ["Al", 0.6583, 0.111, 0.5946], ["Ba", 0.3005, 0.3249, 0.7276], ["Al", 0.8224, 0.0059, 0.9488], ["Al", 0.2229, 0.7543, 0.7732]]}, "structure_after_r2scan": {"lattice_angstrom": [[9.567, 5.524, 0.0], [-9.567, 5.524, 0.0], [0.0, 0.0, 51.707]], "sites_fractional": [["Ga", 0.0288, 0.5116, 0.5428], ["Ga", 0.1674, 0.8328, 0.5346], ["Ga", 0.0012, 0.9973, 0.5413], ["Ga", 0.1692, 0.3257, 0.5442], ["Ga", 0.3235, 0.6583, 0.5478], ["Ga", 0.332, 0.1654, 0.543], ["Ga", 0.4875, 0.5243, 0.5453], ["Ga", 0.6698, 0.8357, 0.5427], ["Ga", 0.5112, 0.0201, 0.5435], ["Ga", 0.6589, 0.3131, 0.5439], ["Ga", 0.8214, 0.6467, 0.5458], ["Ga", 0.8364, 0.1682, 0.5404], ["N", 0.1747, 0.6756, 0.5261], ["N", 0.3367, 0.0026, 0.5298], ["N", 0.1661, 0.1603, 0.5292], ["N", 0.3228, 0.498, 0.5291], ["N", 0.4992, 0.8389, 0.5339], ["N", 0.5001, 0.3424, 0.5339], ["N", 0.666, 0.6669, 0.5312], ["N", 0.836, 0.9997, 0.5298], ["N", 0.6751, 0.1665, 0.5268], ["N", 0.8375, 0.4887, 0.5328], ["N", 0.9922, 0.8238, 0.5318], ["N", 0.0053, 0.3322, 0.5307], ["Ga", 0.1679, 0.6656, 0.4903], ["Ga", 0.3361, 0.0023, 0.4916], ["Ga", 0.167, 0.1673, 0.4922], ["Ga", 0.3319, 0.4999, 0.4926], ["Ga", 0.4978, 0.8332, 0.4944], ["Ga", 0.5005, 0.3365, 0.4941], ["Ga", 0.6658, 0.6658, 0.4931], ["Ga", 0.8329, 0.9999, 0.4921], ["Ga", 0.6678, 0.167, 0.4907], ["Ga", 0.8342, 0.4974, 0.494], ["Ga", 0.9964, 0.8314, 0.4922], ["Ga", 0.0015, 0.3336, 0.4929], ["N", 0.0, 0.5, 0.48], ["N", 0.1667, 0.8333, 0.48], ["N", 0.0, 0.0, 0.48], ["N", 0.1667, 0.3333, 0.48], ["N", 0.3333, 0.6667, 0.48], ["N", 0.3333, 0.1667, 0.48], ["N", 0.5, 0.5, 0.48], ["N", 0.6667, 0.8333, 0.48], ["N", 0.5, 0.0, 0.48], ["N", 0.6667, 0.3333, 0.48], ["N", 0.8333, 0.6667, 0.48], ["N", 0.8333, 0.1667, 0.48], ["Ga", 0.0, 0.5, 0.4422], ["Ga", 0.1667, 0.8333, 0.4422], ["Ga", 0.0, 0.0, 0.4422], ["Ga", 0.1667, 0.3333, 0.4422], ["Ga", 0.3333, 0.6667, 0.4422], ["Ga", 0.3333, 0.1667, 0.4422], ["Ga", 0.5, 0.5, 0.4422], ["Ga", 0.6667, 0.8333, 0.4422], ["Ga", 0.5, 0.0, 0.4422], ["Ga", 0.6667, 0.3333, 0.4422], ["Ga", 0.8333, 0.6667, 0.4422], ["Ga", 0.8333, 0.1667, 0.4422], ["N", 0.1667, 0.6667, 0.4298], ["N", 0.3333, 1.0, 0.4298], ["N", 0.1667, 0.1667, 0.4298], ["N", 0.3333, 0.5, 0.4298], ["N", 0.5, 0.8333, 0.4298], ["N", 0.5, 0.3333, 0.4298], ["N", 0.6667, 0.6667, 0.4298], ["N", 0.8333, 1.0, 0.4298], ["N", 0.6667, 0.1667, 0.4298], ["N", 0.8333, 0.5, 0.4298], ["N", 0.0, 0.8333, 0.4298], ["N", 1.0, 0.3333, 0.4298], ["Ga", 0.1667, 0.6667, 0.3919], ["Ga", 0.3333, 1.0, 0.3919], ["Ga", 0.1667, 0.1667, 0.3919], ["Ga", 0.3333, 0.5, 0.3919], ["Ga", 0.5, 0.8333, 0.3919], ["Ga", 0.5, 0.3333, 0.3919], ["Ga", 0.6667, 0.6667, 0.3919], ["Ga", 0.8333, 1.0, 0.3919], ["Ga", 0.6667, 0.1667, 0.3919], ["Ga", 0.8333, 0.5, 0.3919], ["Ga", 0.0, 0.8333, 0.3919], ["Ga", 1.0, 0.3333, 0.3919], ["N", 0.0, 0.5, 0.3796], ["N", 0.1667, 0.8333, 0.3796], ["N", 0.0, 0.0, 0.3796], ["N", 0.1667, 0.3333, 0.3796], ["N", 0.3333, 0.6667, 0.3796], ["N", 0.3333, 0.1667, 0.3796], ["N", 0.5, 0.5, 0.3796], ["N", 0.6667, 0.8333, 0.3796], ["N", 0.5, 0.0, 0.3796], ["N", 0.6667, 0.3333, 0.3796], ["N", 0.8333, 0.6667, 0.3796], ["N", 0.8333, 0.1667, 0.3796], ["Ga", 0.0, 0.5, 0.3417], ["Ga", 0.1667, 0.8333, 0.3417], ["Ga", 0.0, 0.0, 0.3417], ["Ga", 0.1667, 0.3333, 0.3417], ["Ga", 0.3333, 0.6667, 0.3417], ["Ga", 0.3333, 0.1667, 0.3417], ["Ga", 0.5, 0.5, 0.3417], ["Ga", 0.6667, 0.8333, 0.3417], ["Ga", 0.5, 0.0, 0.3417], ["Ga", 0.6667, 0.3333, 0.3417], ["Ga", 0.8333, 0.6667, 0.3417], ["Ga", 0.8333, 0.1667, 0.3417], ["N", 0.1667, 0.6667, 0.3293], ["N", 0.3333, 1.0, 0.3293], ["N", 0.1667, 0.1667, 0.3293], ["N", 0.3333, 0.5, 0.3293], ["N", 0.5, 0.8333, 0.3293], ["N", 0.5, 0.3333, 0.3293], ["N", 0.6667, 0.6667, 0.3293], ["N", 0.8333, 1.0, 0.3293], ["N", 0.6667, 0.1667, 0.3293], ["N", 0.8333, 0.5, 0.3293], ["N", 0.0, 0.8333, 0.3293], ["N", 1.0, 0.3333, 0.3293], ["H", 0.3333, 1.0, 0.3096], ["H", 0.1667, 0.1667, 0.3096], ["H", 0.3333, 0.5, 0.3096], ["H", 0.5, 0.8333, 0.3096], ["H", 0.6667, 0.6667, 0.3096], ["H", 0.6667, 0.1667, 0.3096], ["H", 0.8333, 0.5, 0.3096], ["H", 0.0, 0.8333, 0.3096], ["H", 1.0, 0.3333, 0.3096], ["Ga", 0.001, 0.4991, 0.9989], ["Ga", 0.1687, 0.8342, 0.999], ["Ga", 0.9914, 0.9968, 0.9969], ["Ga", 0.1676, 0.3359, 0.9991], ["Ga", 0.3335, 0.667, 0.0014], ["Ga", 0.3339, 0.162, 0.9964], ["Ga", 0.4943, 0.4934, 0.9999], ["Ga", 0.6641, 0.8388, 0.9993], ["Ga", 0.5015, 0.0031, 0.0047], ["Ga", 0.6641, 0.3353, 0.9991], ["Ga", 0.8344, 0.6678, 0.0083], ["Ga", 0.835, 0.1694, 0.9991], ["N", 0.1655, 0.6669, 0.0119], ["N", 0.33, 0.9993, 0.0133], ["N", 0.1638, 0.1638, 0.0094], ["N", 0.3315, 0.5, 0.0131], ["N", 0.5, 0.8317, 0.0138], ["N", 0.4963, 0.3289, 0.0129], ["N", 0.6654, 0.6694, 0.0115], ["N", 0.8304, 0.9989, 0.0124], ["N", 0.6705, 0.1731, 0.0128], ["N", 0.8347, 0.4999, 0.0125], ["N", 0.0024, 0.8367, 0.0119], ["N", 0.0025, 0.3355, 0.0127], ["Ga", 0.1663, 0.6666, 0.0497], ["Ga", 0.3323, 0.001, 0.0503], ["Ga", 0.167, 0.1666, 0.0484], ["Ga", 0.3322, 0.4992, 0.0503], ["Ga", 0.5001, 0.8325, 0.051], ["Ga", 0.4987, 0.3314, 0.0498], ["Ga", 0.6635, 0.6671, 0.0505], ["Ga", 0.8333, 0.0003, 0.0497], ["Ga", 0.6686, 0.1687, 0.0502], ["Ga", 0.8335, 0.4969, 0.0508], ["Ga", 0.0035, 0.8373, 0.0505], ["Ga", 0.0008, 0.3334, 0.0499], ["N", 0.0, 0.5, 0.0626], ["N", 0.1667, 0.8333, 0.0626], ["N", 0.0, 0.0, 0.0626], ["N", 0.1667, 0.3333, 0.0626], ["N", 0.3333, 0.6667, 0.0626], ["N", 0.3333, 0.1667, 0.0626], ["N", 0.5, 0.5, 0.0626], ["N", 0.6667, 0.8333, 0.0626], ["N", 0.5, 0.0, 0.0626], ["N", 0.6667, 0.3333, 0.0626], ["N", 0.8333, 0.6667, 0.0626], ["N", 0.8333, 0.1667, 0.0626], ["Ga", 0.0, 0.5, 0.1005], ["Ga", 0.1667, 0.8333, 0.1005], ["Ga", 0.0, 0.0, 0.1005], ["Ga", 0.1667, 0.3333, 0.1005], ["Ga", 0.3333, 0.6667, 0.1005], ["Ga", 0.3333, 0.1667, 0.1005], ["Ga", 0.5, 0.5, 0.1005], ["Ga", 0.6667, 0.8333, 0.1005], ["Ga", 0.5, 0.0, 0.1005], ["Ga", 0.6667, 0.3333, 0.1005], ["Ga", 0.8333, 0.6667, 0.1005], ["Ga", 0.8333, 0.1667, 0.1005], ["N", 0.1667, 0.6667, 0.1128], ["N", 0.3333, 1.0, 0.1128], ["N", 0.1667, 0.1667, 0.1128], ["N", 0.3333, 0.5, 0.1128], ["N", 0.5, 0.8333, 0.1128], ["N", 0.5, 0.3333, 0.1128], ["N", 0.6667, 0.6667, 0.1128], ["N", 0.8333, 1.0, 0.1128], ["N", 0.6667, 0.1667, 0.1128], ["N", 0.8333, 0.5, 0.1128], ["N", 0.0, 0.8333, 0.1128], ["N", 1.0, 0.3333, 0.1128], ["Ga", 0.1667, 0.6667, 0.1507], ["Ga", 0.3333, 1.0, 0.1507], ["Ga", 0.1667, 0.1667, 0.1507], ["Ga", 0.3333, 0.5, 0.1507], ["Ga", 0.5, 0.8333, 0.1507], ["Ga", 0.5, 0.3333, 0.1507], ["Ga", 0.6667, 0.6667, 0.1507], ["Ga", 0.8333, 1.0, 0.1507], ["Ga", 0.6667, 0.1667, 0.1507], ["Ga", 0.8333, 0.5, 0.1507], ["Ga", 0.0, 0.8333, 0.1507], ["Ga", 1.0, 0.3333, 0.1507], ["N", 0.0, 0.5, 0.1631], ["N", 0.1667, 0.8333, 0.1631], ["N", 0.0, 0.0, 0.1631], ["N", 0.1667, 0.3333, 0.1631], ["N", 0.3333, 0.6667, 0.1631], ["N", 0.3333, 0.1667, 0.1631], ["N", 0.5, 0.5, 0.1631], ["N", 0.6667, 0.8333, 0.1631], ["N", 0.5, 0.0, 0.1631], ["N", 0.6667, 0.3333, 0.1631], ["N", 0.8333, 0.6667, 0.1631], ["N", 0.8333, 0.1667, 0.1631], ["Ga", 0.0, 0.5, 0.2009], ["Ga", 0.1667, 0.8333, 0.2009], ["Ga", 0.0, 0.0, 0.2009], ["Ga", 0.1667, 0.3333, 0.2009], ["Ga", 0.3333, 0.6667, 0.2009], ["Ga", 0.3333, 0.1667, 0.2009], ["Ga", 0.5, 0.5, 0.2009], ["Ga", 0.6667, 0.8333, 0.2009], ["Ga", 0.5, 0.0, 0.2009], ["Ga", 0.6667, 0.3333, 0.2009], ["Ga", 0.8333, 0.6667, 0.2009], ["Ga", 0.8333, 0.1667, 0.2009], ["N", 0.1667, 0.6667, 0.2133], ["N", 0.3333, 1.0, 0.2133], ["N", 0.1667, 0.1667, 0.2133], ["N", 0.3333, 0.5, 0.2133], ["N", 0.5, 0.8333, 0.2133], ["N", 0.5, 0.3333, 0.2133], ["N", 0.6667, 0.6667, 0.2133], ["N", 0.8333, 1.0, 0.2133], ["N", 0.6667, 0.1667, 0.2133], ["N", 0.8333, 0.5, 0.2133], ["N", 0.0, 0.8333, 0.2133], ["N", 1.0, 0.3333, 0.2133], ["H", 0.3333, 1.0, 0.233], ["H", 0.1667, 0.1667, 0.233], ["H", 0.3333, 0.5, 0.233], ["H", 0.5, 0.8333, 0.233], ["H", 0.6667, 0.6667, 0.233], ["H", 0.6667, 0.1667, 0.233], ["H", 0.8333, 0.5, 0.233], ["H", 0.0, 0.8333, 0.233], ["H", 1.0, 0.3333, 0.233], ["O", 0.0598, 0.028, 0.8021], ["Ba", 0.9259, 0.5669, 0.6908], ["O", 0.3362, 0.5941, 0.7326], ["N", 0.8209, 0.0247, 0.9136], ["N", 0.3801, 0.5544, 0.9167], ["Al", 0.4936, 0.4917, 0.902], ["N", 0.4519, 0.4429, 0.8684], ["Al", 0.4823, 0.8405, 0.9508], ["N", 0.2037, 0.0972, 0.757], ["O", 0.9379, 0.9531, 0.9625], ["Al", 0.2618, 0.997, 0.7354], ["O", 0.6515, 0.8578, 0.9614], ["O", 0.9974, 0.4845, 0.9635], ["N", 0.8179, 0.5187, 0.6418], ["Al", 0.4419, 0.9695, 0.8085], ["Al", 0.1707, 0.576, 0.7224], ["Al", 0.1877, 0.9931, 0.7878], ["N", 0.8558, 0.1726, 0.9636], ["O", 0.0955, 0.2888, 0.774], ["Al", 0.0164, 0.7239, 0.7499], ["O", 0.9989, 0.3345, 0.9174], ["N", 0.1078, 0.6216, 0.7526], ["Ba", 0.6039, 0.5353, 0.6694], ["Ba", 0.1497, 0.6591, 0.9268], ["Ba", 0.3282, 0.9297, 0.8771], ["N", 0.4329, 0.6103, 0.5779], ["Al", 0.3511, 0.5159, 0.9504], ["Ba", 0.5812, 0.9667, 0.7516], ["Al", 0.4944, 0.3334, 0.9516], ["O", 0.4089, 0.3936, 0.8151], ["Ba", 0.3302, 0.959, 0.6071], ["O", 0.1757, 0.3733, 0.9626], ["Ba", 0.7022, 0.4392, 0.8711], ["Ba", 0.7802, 0.1745, 0.8351], ["Al", 0.7013, 0.3248, 0.6479], ["O", 0.1698, 0.4706, 0.6226], ["O", 0.7255, 0.1972, 0.7275], ["N", 0.5651, 0.1637, 0.5726], ["Ba", 0.7465, 0.6592, 0.9458], ["O", 0.7907, 0.5966, 0.58], ["O", 0.219, 0.7113, 0.6977], ["O", 0.6323, 0.6813, 0.7168], ["O", 0.5987, 0.0981, 0.7943], ["O", 0.8586, 0.019, 0.6234], ["Ba", 0.9278, 0.4609, 0.6029], ["O", 0.0867, 0.8027, 0.7826], ["Ba", 0.3226, 0.1269, 0.6667], ["Ba", 0.3301, 0.5141, 0.7833], ["Al", 0.6034, 0.2313, 0.7082], ["O", 0.1282, 0.6675, 0.8755], ["Ba", 0.6613, 0.9955, 0.657], ["O", 0.3192, 0.5822, 0.8357], ["Ba", 0.5229, 0.3778, 0.5982], ["O", 0.3212, 0.032, 0.8111], ["Al", 0.8552, 0.2468, 0.7005], ["N", 0.1586, 0.5781, 0.5723], ["O", 0.4923, 0.9223, 0.8391], ["O", 0.5009, 0.8366, 0.6984], ["O", 0.8346, 0.6479, 0.746], ["O", 0.1825, 0.8447, 0.9636], ["O", 0.7185, 0.2187, 0.6224], ["N", 0.7199, 0.2544, 0.6788], ["Al", 0.8918, 0.19, 0.8948], ["Al", 0.4626, 0.5299, 0.8384], ["O", 0.679, 0.6336, 0.9021], ["N", 0.4053, 0.901, 0.9251], ["Al", 0.0535, 0.1145, 0.7728], ["O", 0.811, 0.4195, 0.8259], ["N", 0.3635, 0.7821, 0.7967], ["O", 0.6607, 0.3656, 0.9644], ["O", 0.3306, 0.9293, 0.7581], ["Al", 0.3663, 0.8853, 0.6936], ["Ba", 0.5579, 0.3213, 0.7932], ["Ba", 0.2006, 0.4681, 0.8792], ["O", 0.0006, 0.0115, 0.5781], ["Ba", 0.6604, 0.1849, 0.9301], ["O", 0.4907, 0.9813, 0.9699], ["N", 0.4822, 0.4823, 0.9645], ["O", 0.716, 0.8483, 0.5787], ["Ba", 0.9151, 0.3486, 0.7615], ["N", 0.5959, 0.7143, 0.8274], ["Ba", 0.8457, 0.7546, 0.6182], ["Al", 0.4532, 0.7546, 0.8253], ["O", 0.588, 0.7098, 0.6283], ["Ba", 0.6306, 0.819, 0.8848], ["Ba", 0.7977, 0.7848, 0.7946], ["Ba", 0.1423, 0.1265, 0.9226], ["O", 0.8848, 0.1112, 0.6885], ["Al", 0.2384, 0.4879, 0.591], ["N", 0.4068, 0.0583, 0.7098], ["Al", 0.6549, 0.5486, 0.7351], ["Ba", 0.0741, 0.6173, 0.8301], ["Ba", 0.887, 0.9198, 0.7189], ["O", 0.8157, 0.1405, 0.5774], ["O", 0.9967, 0.2123, 0.8673], ["O", 0.7535, 0.2208, 0.8831], ["Ba", 0.3202, 0.6533, 0.6531], ["O", 0.5256, 0.2953, 0.6428], ["O", 0.3638, 0.9198, 0.6589], ["O", 0.3591, 0.6733, 0.9652], ["Al", 0.8522, 0.0136, 0.5905], ["N", 0.017, 0.4113, 0.7095], ["O", 0.0892, 0.8557, 0.7253], ["Ba", 0.2071, 0.1808, 0.8449], ["O", 0.5248, 0.3624, 0.9182], ["N", 0.3584, 0.1511, 0.9597], ["O", 0.3929, 0.5358, 0.6846], ["Al", 0.4675, 0.6675, 0.7088], ["O", 0.5404, 0.5001, 0.7614], ["O", 0.8754, 0.0029, 0.7621], ["N", 0.1922, 0.3129, 0.5801], ["O", 0.2909, 0.1172, 0.5774], ["O", 0.2045, 0.0523, 0.8848], ["N", 0.5998, 0.396, 0.7135], ["Al", 0.3471, 0.9803, 0.9522], ["Al", 0.1649, 0.1471, 0.5922], ["Al", 0.5586, 0.7649, 0.5982], ["O", 0.1804, 0.1124, 0.6248], ["Al", 0.0011, 0.3352, 0.9514], ["O", 0.5489, 0.9274, 0.6026], ["Ba", 0.0446, 0.2323, 0.647], ["Al", 0.6611, 0.1133, 0.5947], ["Ba", 0.3276, 0.339, 0.729], ["Al", 0.8225, 0.0084, 0.9483], ["Al", 0.2368, 0.7667, 0.773]]}, "definitions": "The barrier for holes is the channel's valence edge less the insulator's, and that for electrons is the insulator's conduction edge less the channel's. By our own rule, the glass's valence edge passes over one filled level for every 20 anions, which in oxides usually puts it 0.2 to 0.7 eV under the highest, and with nitrogen can put it further. Its conduction edge passes over up to as many empty levels that are spread over fewer than ten atoms.", "run_times": ["r²SCAN and HSE06 on the channel's crystal (4 atoms): 11 s on 16 vCPUs (Intel Xeon).", "melt, quench and vibrations of the glass with PET-MAD, 6 runs (108 atoms): 1,152 to 2,392 s each on 4 vCPUs (AMD EPYC, Intel Xeon).", "r²SCAN relaxation of the glass in the DFT code, 6 runs (108 atoms): 239 to 1,113 s each on 16 vCPUs (AMD EPYC, Intel Xeon).", "levels of the glass in the DFT code, once with HSE06 and twice with dielectric-dependent PBE0, 6 runs (108 atoms): 240 to 511 s each on 16 vCPUs (AMD EPYC, Intel Xeon).", "melt and quench of the insulator on the channel with PET-MAD, 10 runs (293 atoms): 1,005 to 2,079 s each on 16 vCPUs (AMD EPYC, Intel Xeon).", "r²SCAN relaxation of the stack in the DFT code, 10 runs (383 atoms): 418 to 1,424 s each on 16 vCPUs (AMD EPYC, Intel Xeon)."]}